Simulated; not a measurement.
{"title": "Self-diffusion of Rh in RhAl, by Rh vacancies", "series": ["Guests in RhAl, on the Rh site"], "method": "Plane-wave PAW DFT in our DFT code, in a neutral periodic cell of the ideal crystal, of fixed size, at 0 K, with no zero-point energy or spin–orbit coupling. The learned potential PET-OMat-S 1.0 proposed starting structures, and gives none of the values. r²SCAN relaxed them with quicker settings: a 2×2×2 k-mesh, a smearing of 0.2 eV, coarser grids, larger cores for a host's late metals, and plane waves that fade out around 390 eV. r²SCAN's energies are single points at those structures, on a 8×8×8 mesh (interpolated from a coarser one) with that cutoff at 450 eV and a search for lower electronic and magnetic states, and are extrapolated from a smearing of 0.1 eV to none. PBEsol, RPBE and optB86b-vdW gave single points on the coarse mesh, with spin only where r²SCAN has moments and with those structures stretched to each one's own lattice, and take r²SCAN's correction for the mesh.", "search": "The potential found 5 forms and tried 32 paths between them. r²SCAN then made 5 relaxations, screened the saddles that could matter by single points, and made 3 climbing-image elastic bands, from bent starts. No saddle's vibrations were calculated. The search allows one vacancy, within 5.4 Å of the guest, and at most one host atom on a wrong site, so it leaves out clusters of vacancies. This is diffusion through the perfect lattice, while in a real film grain boundaries are often much faster.", "definitions": "The guest is one marked atom of the host's. The migration barrier is the highest saddle of the lowest path found on which the guest can travel without end, over the defect's lowest form. The activation energy also has the cost of making the vacancy. A removed host atom goes to a reservoir at either of two limits. Each is where the host meets that pure element (face-centred cubic Rh; face-centred cubic Al) or, if that comes first, where the other element's vacancies cost nothing. Each method has its own limits, which are named as in r²SCAN. These are outer bounds, which ignore antisites, the host's other compounds and any that the guest would form. A relaxation volume is by how much the defect would swell a free crystal, and directions are on the conventional cell's three axes.", "known_errors": "Against measurements, the main method's activation energies with equilibrium vacancies, taken at a pure element's chemical potential or midway between the two and not at these records' narrower limits, were 51% off on average (2.25 eV, and at worst 101% too high, for Mo in MoSi₂) for 10 cases in TiC, ZrC, NbC, NiAl, MoSi₂, TiSi₂, CoSi₂ and TiN, and 9 were too high. That misses our mark for the values. The other functionals erred alike. The cell's size and the search's limits explain a part. The rest, which wasn't tested, is probably that real samples are off stoichiometry, and diffuse by clusters of defects or along boundaries. So diffusion in a real film may be many decades faster. The barrier wasn't checked apart from the other terms. In tests, a final mesh 1.6 times as dense moved 9 barriers by 0.01 eV on average (0.4% of their size, and 0.03 eV at most), and 21 vacancies' formation energies by 0.03 eV on average (1.4% of their size, and 0.13 eV at most). Cells of twice the size moved 14 barriers by 0.09 eV on average (3.0% of their size, and 0.39 eV at most), and 12 vacancies' formation energies by 0.07 eV on average (2.3% of their size, and 0.29 eV at most). VASP in our DFT code's place moved 7 barriers by 0.01 eV on average (0.3% of their size, and 0.02 eV at most), and 4 vacancies' formation energies by 0.01 eV on average (0.3% of their size, and 0.02 eV at most). The search can miss a lower path or form. Of 53 routes that a test searched again, twice as hard and with other potentials, 4 ended with a saddle or a resting form over 0.1 eV lower, and 2 with one that much higher, by up to 23% of the barrier. ", "host": {"name": "RhAl", "structure": "CsCl type", "space_group": "Pm-3m (221)", "r²SCAN lattice constants, Å": [2.979, 2.979, 2.979], "r²SCAN bulk modulus, GPa": 213, "supercell": "108 sites, at least 12.64 Å from their images", "formation energy, eV per atom": {"r²SCAN": -1.16, "PBEsol": -1.09, "RPBE": -1.06, "optB86b-vdW": -1.07}, "r²SCAN mean Bader charges, e": {"Rh": -2.15, "Al": 2.15}, "r²SCAN chemical potentials, in eV from the pure elements'": {"Rh-rich (where Al vacancies cost nothing)": {"Rh": -0.2, "Al": -2.13}, "Al-rich (where Rh vacancies cost nothing)": {"Rh": -1.98, "Al": -0.34}}}, "values": {"migration barrier, eV": {"r²SCAN": 3.57, "PBEsol": 3.51, "RPBE": 3.17, "optB86b-vdW": 3.33}, "vacancy's formation energy, eV": {"against pure Rh": {"r²SCAN": 1.98, "PBEsol": 1.94, "RPBE": 1.82, "optB86b-vdW": 1.85}, "Rh-rich (where Al vacancies cost nothing)": {"r²SCAN": 1.78, "PBEsol": 1.94, "RPBE": 1.59, "optB86b-vdW": 1.73}, "Al-rich (where Rh vacancies cost nothing)": {"r²SCAN": 0.0, "PBEsol": 0.0, "RPBE": 0.0, "optB86b-vdW": 0.0}}, "activation energy with equilibrium vacancies, eV": {"Rh-rich (where Al vacancies cost nothing)": {"r²SCAN": 5.35, "PBEsol": 5.45, "RPBE": 4.75, "optB86b-vdW": 5.06}, "Al-rich (where Rh vacancies cost nothing)": {"r²SCAN": 3.57, "PBEsol": 3.51, "RPBE": 3.17, "optB86b-vdW": 3.33}}, "directions": "That barrier is for travel in all three dimensions.", "agreement": "r²SCAN, PBEsol, RPBE and optB86b-vdW put the migration barrier from 3.17 to 3.57 eV, a spread of 11% of r²SCAN's value."}, "rates": {"about": "Each is log₁₀ of a rate in s⁻¹, as ν exp(−E/kT) with that functional's energy. ν is 4.3 THz, the frequency in a sine-shaped well of the limiting hop's r²SCAN height, length and mass. That leaves out the entropy and the number of equivalent hops, which can add two or more decades, and an error of 0.1 eV is 0.75 decades at 400 °C.", "one vacancy's passages over the highest saddle": {"100 °C": {"r²SCAN": -35.5, "PBEsol": -34.8, "RPBE": -30.1, "optB86b-vdW": -32.3}, "400 °C": {"r²SCAN": -14.1, "PBEsol": -13.7, "RPBE": -11.1, "optB86b-vdW": -12.3}, "800 °C": {"r²SCAN": -4.1, "PBEsol": -3.9, "RPBE": -2.2, "optB86b-vdW": -3.0}}}, "the lowest form, in r²SCAN": {"form": "The guest is on a site of Rh, 0.01 Å from its centre. Empty site: Rh (5.2 Å from the guest).", "guest's nearest atoms' distances, Å": {"Al": [2.58, 2.58, 2.58, 2.58, 2.58, 2.59, 2.59, 2.68], "Rh": [2.97, 2.97, 2.97, 2.98, 2.98, 2.98]}, "guest's Bader charge, e": -2.08, "guest's Bader volume, Å³": 21.6, "guest's moment, μB": 0.0, "relaxation volume, Å³": -4.2, "atoms around the guest (x y z from it, Å)": "Al -1.49 1.49 -1.49; Al 1.49 1.49 1.49; Al -1.49 -1.49 1.49; Al -1.49 -1.49 -1.49; Al 1.49 1.49 -1.49; Al 1.49 -1.49 1.49; Al 1.49 -1.49 -1.49; Al -1.55 1.54 1.55; Rh 0.00 0.00 2.97; Rh 0.00 2.97 0.00; Rh -2.97 0.00 0.00; Rh 0.01 0.00 -2.98; Rh 2.98 -0.01 0.00; Rh 0.01 -2.98 0.00"}, "the highest saddle, in r²SCAN": {"on a hop in which": "the guest moves 3.05 Å", "guest's nearest atoms' distances, Å": {"Al": [2.32, 2.32, 2.32, 2.32]}, "guest's Bader charge, e": -1.72, "guest's Bader volume, Å³": 23.4, "guest's moment, μB": 0.0, "relaxation volume, Å³": 2.3, "atoms around the guest (x y z from it, Å)": "Al -1.64 -1.64 0.00; Al -1.64 1.64 0.00; Al 1.64 -1.64 0.00; Al 1.64 1.64 0.00; Rh -2.98 0.00 1.49; Rh -2.98 0.00 -1.49; Rh 0.00 -2.98 -1.49; Rh 0.00 -2.98 1.49; Rh 2.98 0.00 -1.49; Rh 0.00 2.98 -1.49; Rh 2.98 0.00 1.49; Rh 0.00 2.98 1.49"}, "path": {"about": "Energies here are r²SCAN's with the quicker settings, over form A, which is the lowest with the final ones. These hops can be repeated without end, and each round advances the guest by 1.72 Å along [1 1 -1] on average.", "forms": {"A": {"energy, eV": 0.0, "form": "The guest is on a site of Rh, 0.01 Å from its centre. Empty site: Rh (5.2 Å from the guest)."}, "B": {"energy, eV": 0.0, "form": "The guest is on a site of Rh, 0.01 Å from its centre. Empty site: Rh (4.2 Å from the guest)."}, "C": {"energy, eV": 0.0, "form": "The guest is on a site of Rh, 0.03 Å from its centre. Empty site: Rh (3.0 Å from the guest)."}}, "hops": [{"from": "A", "to": "B", "in which": "an atom of Rh moves 3.05 Å", "top, eV": 3.47}, {"from": "B", "to": "C", "in which": "an atom of Rh moves 3.05 Å", "top, eV": 3.47}, {"from": "C", "to": "C", "in which": "the guest moves 3.05 Å", "top, eV": 3.6}, {"from": "C", "to": "B", "in which": "an atom of Rh moves 3.05 Å", "top, eV": 3.47}, {"from": "B", "to": "A", "in which": "an atom of Rh moves 3.05 Å", "top, eV": 3.47}]}, "run_times": ["r²SCAN relaxation of the perfect supercell, in our DFT code (108 atoms): 87 s on 16 vCPUs (AMD EPYC).", "r²SCAN single points at the full cutoff, on the fine mesh with a search for lower electronic states, and on the coarse mesh, in our DFT code, 6 runs (107 to 108 atoms): 42 to 52 s each on one H100.", "single points in PBEsol, RPBE, optB86b-vdW, in our DFT code, 3 runs (107 to 108 atoms): 11 to 29 s each on one H100.", "relaxations of a reference crystal or molecule in each functional, in our DFT code, 6 runs (1 to 2 atoms): 5 to 16 s each on 8 vCPUs (AMD EPYC).", "a search for forms and paths with the learned potential PET-OMat-S 1.0, which only proposes structures (107 atoms): 701 s on 8 vCPUs (AMD EPYC).", "a stretch of the search for the lowest path, which is many r²SCAN relaxations and elastic bands, in our DFT code (107 atoms): 46 s on one H100.", "a search for single sites' forms with the learned potential PET-OMat-S 1.0, which only proposes structures (107 atoms): 233 s on 4 vCPUs (AMD EPYC).", "r²SCAN relaxations of one site, in our DFT code (107 atoms): 32 s on 8 vCPUs (AMD EPYC)."]}